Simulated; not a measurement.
{"formula": "KCu2TaS4", "space_group": "Ama2", "property": "relaxed structure and formation energy", "method": {"name": "r²SCAN", "program": "dft", "known_error": "On compounds other than oxides and halides in our tests, it missed measured formation enthalpies by 0.06 eV per atom and volumes by 1.6% on average. Its competing phases and elements may have used any of our builds. Put on one zero, their energies agreed within 0.13 meV per atom in nine of ten, but about one magnetic run in fifty ended in another state."}, "notes": ["A learned potential took the relaxation's first steps, and DFT finished it. No distortion of lower symmetry was looked for, except any that an order of spins or orbitals brings, so the crystal may be unstable against one.", "The values with spin–orbit coupling rest on a further run, with no atom moved. All the others leave it out.", "The hull is built from a list of measured and predicted phases of these elements, in the same method. Most of those were relaxed by a learned potential and then loosely by DFT, which in a few left the potential's cell as it was.", "In our tests the cohesive energies of 22 transition metals missed by 0.4 eV per atom on average, and a compound carries its elements' errors in proportion.", "A label such as Cu1 counts that element's sites, in the structure's order.", "The formation energy is relative to bcc K, fcc Cu, bcc Ta and orthorhombic S₈.", "Our list of phases has no other structure of this formula, so none was compared.", "r²SCAN puts Cu's and Ag's filled d levels too high, so such a compound's gap is typically 0.6 to 1.1 eV too narrow, and can close."], "values": {"formation_energy_eV_per_atom": -1.007, "energy_above_hull_meV_per_atom": 0, "cohesive_energy_eV_per_atom": 4.56, "band_gap_eV": 2.22, "gap_is_direct": false, "least_direct_gap_eV": 2.26, "density_g_per_cm3": 4.17, "volume_Å3_per_atom": 23.69, "magnetic_order": "none", "formation_energy_with_spin_orbit_eV_per_atom": -1.005, "band_gap_with_spin_orbit_eV": 2.2, "least_direct_gap_with_spin_orbit_eV": 2.24, "dimensions_of_bonding": 3, "is_polar": true, "nearest_neighbours_Å": {"Ta–S": 2.28, "Cu–S": 2.31, "K–S": 3.41}, "neighbours": {"K": "9 S at 3.41 to 3.77 Å [2 more S at 4.38 Å]", "Cu1 and Cu2": "4 S at 2.31 to 2.34 Å and 2 Ta at 2.75 to 2.77 Å [CuS₄ tetrahedron, angles 106 to 115°]", "Ta": "4 S (1 at 2.28, 2 at 2.30 and 1 at 2.32 Å) and 4 Cu (1 at 2.75, 1 at 2.76 and 2 at 2.77 Å) [TaS₄ tetrahedron]", "S1": "1 Ta at 2.28 Å, 1 Cu at 2.34 Å (Ta–S–Cu 73°) and 4 K (1 at 3.43, 1 at 3.47 and 2 at 3.77 Å)", "S2": "1 Ta at 2.32 Å, 3 Cu (1 at 2.33 and 2 at 2.34 Å) and 1 K at 3.41 Å", "S3": "1 Ta at 2.30 Å, 2 Cu at 2.31 and 2.33 Å and 2 K at 3.57 and 3.62 Å"}, "shortest_distances_of_other_pairs_Å": {"Cu–Cu": 3.73}, "lowest_mixture_of_other_formulas": [{"formula": "K3Cu3Ta2S8", "space_group": "C2/c", "share_of_atoms": 0.667, "formation_energy_eV_per_atom": -1.14, "structure_is_from": "the Materials Project"}, {"formula": "Cu3TaS4", "space_group": "P-43m", "share_of_atoms": 0.333, "formation_energy_eV_per_atom": -0.722, "structure_is_from": "the Materials Project"}], "energy_above_that_mixture_meV_per_atom": -6}, "structure": {"cell": {"a": 7.47, "b": 18.433, "c": 5.505}, "sites": [["K", "4b", 0.25, 0.1789, 0], ["Cu", "4a", 0, 0, 0.2692], ["Cu", "4b", 0.25, 0.3952, 0.2501], ["Ta", "4b", 0.25, 0.3892, 0.7498], ["S", "4b", 0.25, 0.2918, 0.4953], ["S", "4b", 0.25, 0.4938, 0.5146], ["S", "8c", 0.0015, 0.3941, 0.9948]], "relaxed_in": "r²SCAN", "before_relaxation": {"source": "a calculated one from the Open Quantum Materials Database", "space_group": "Ama2", "cell": {"a": 7.493, "b": 18.402, "c": 5.541}, "sites": [["K", "4b", 0.25, 0.1817, 0], ["Cu", "4a", 0, 0, 0.2612], ["Cu", "4b", 0.25, 0.3928, 0.2424], ["Ta", "4b", 0.25, 0.3885, 0.7422], ["S", "4b", 0.25, 0.2897, 0.4912], ["S", "4b", 0.25, 0.4934, 0.5048], ["S", "8c", 0.0009, 0.3929, 0.9869]]}}, "notes_on_the_results": {"notes": ["Through its 4 S, Cu1 shares edges with 2 Ta, and corners with 6 Cu (Cu–S–Cu 106 to 114°). Through its 4 S, Cu2 shares edges with 2 Ta, and corners with 4 Cu (Cu–S–Cu 109 to 114°). Through its 4 S, Ta shares edges with 4 Cu. That count leaves out K.", "The relaxed crystal is itself among the listed phases, one from OQMD.", "No moments survive from a start with parallel spins.", "The band gap is indirect, from the zone-boundary point k = (0, 1, 0) to a point near k = (0, 0, 0.47). The least direct gap lies at the zone-boundary point k = (0, 0.5, 0.5). Here k is in the reciprocal axes of the conventional cell."]}, "run_times": {"relaxation_and_ground_state": ["The learned potential PET-MAD, first guess at the structure, which DFT may not use (16 atoms): 12 s on 4 vCPUs (Intel Xeon).", "r²SCAN single point, 3 runs (16 atoms): from 10 s (24 k-points) to 56 s (135 k-points) on 4 vCPUs (Intel Xeon), summing to 1.7 min.", "r²SCAN relaxation (16 atoms, 24 k-points, 5 steps): 38 s on 4 vCPUs (Intel Xeon Platinum 8488C).", "r²SCAN single point with band energies, 3 runs (16 atoms, 24 k-points): from 13 s (bands at 10 k-points) to 70 s (bands at 50 k-points) on 4 vCPUs (Intel Xeon), summing to 2.2 min.", "r²SCAN+SOC single point with band energies (16 atoms, 24 k-points, bands at 9 k-points): 51 s on 4 vCPUs (Intel Xeon 6975P-C).", "Together these used 22 vCPU-minutes."]}}